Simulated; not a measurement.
{"formula": "LaB4", "space_group": "P4/mbm", "property": "formation and cohesive energy", "units": {"formation energy": "eV per atom", "cohesive energy": "eV per atom"}, "notes": ["The measured volume is a single paper's, mostly at room temperature, and other papers' can differ from it by 1 or 2%.", "These energies are for 0 K, without zero-point motion, and without spin–orbit coupling unless their method names it.", "The starting structure is a measured one from the Crystallography Open Database, with 20 atoms in the primitive cell.", "A method without structure_from relaxed the crystal itself. Its time sums all of its runs on this crystal, with any search of magnetic orders. A method with structure_from starts from that ground state, whose runs its time leaves out, and so does one with relaxed_again_from, which then relaxes the crystal by its own method. Runs on elements and free atoms, which many crystals share, are mostly left out too. Machines differ, so like runs' times can differ severalfold. K-points are counted before symmetry."], "calculated": {"learned potentials": [{"method": "MACE-MPA-0 (a learned potential that was trained on PBE), at its own relaxed structure and not DFT's", "program": "UPET 0.3.1; MACE 0.3.16; ASE 3.30", "values": {"formation energy": -0.592}, "vCPU_hours": 0.35, "longest_run": "The learned potentials MACE-MPA-0, PET-MAD, PET-OMat and PET-OMATPES, relaxation in each (28 atoms): 56 s on 4 vCPUs (AMD EPYC)", "time_is_shared_with": ["PET-MAD", "PET-OMATPES", "PET-OMat"]}, {"method": "PET-MAD (a learned potential that was trained on r²SCAN), at its own relaxed structure and not DFT's", "program": "UPET 0.3.1; MACE 0.3.16; ASE 3.30", "values": {"formation energy": -0.621}, "vCPU_hours": 0.35, "longest_run": "The learned potentials MACE-MPA-0, PET-MAD, PET-OMat and PET-OMATPES, relaxation in each (28 atoms): 56 s on 4 vCPUs (AMD EPYC)", "time_is_shared_with": ["PET-OMATPES", "PET-OMat", "MACE-MPA-0"]}, {"method": "PET-OMat (a learned potential that was trained on PBE), at its own relaxed structure and not DFT's", "program": "UPET 0.3.1; MACE 0.3.16; ASE 3.30", "values": {"formation energy": -0.566}, "vCPU_hours": 0.35, "longest_run": "The learned potentials MACE-MPA-0, PET-MAD, PET-OMat and PET-OMATPES, relaxation in each (28 atoms): 56 s on 4 vCPUs (AMD EPYC)", "time_is_shared_with": ["PET-MAD", "PET-OMATPES", "MACE-MPA-0"]}, {"method": "PET-OMATPES (a learned potential that was trained on r²SCAN), at its own relaxed structure and not DFT's", "program": "UPET 0.3.1; MACE 0.3.16; ASE 3.30", "values": {"formation energy": -0.638}, "vCPU_hours": 0.35, "longest_run": "The learned potentials MACE-MPA-0, PET-MAD, PET-OMat and PET-OMATPES, relaxation in each (28 atoms): 56 s on 4 vCPUs (AMD EPYC)", "time_is_shared_with": ["PET-MAD", "PET-OMat", "MACE-MPA-0"]}], "the local density approximation": [{"method": "LDA", "program": "our DFT code", "notes": ["Its PAW files were made for PBE, and in tests two programs' LDA formation energies typically differed by 0.01 eV per atom, and by 0.02 in oxides."], "values": {"formation energy": -0.586}, "volume_above_measured_percent": -4.3, "vCPU_hours": 0.19, "longest_run": "Our DFT code, LDA single point with band energies (20 atoms, 192 k-points, bands at 26 k-points): 16 s on 4 vCPUs (Intel Xeon)"}], "GGAs": [{"method": "AM05", "program": "VASP 6.6.1", "values": {"formation energy": -0.585}, "volume_above_measured_percent": -2.6}, {"method": "BLYP", "program": "our DFT code", "values": {"formation energy": -0.526}, "volume_above_measured_percent": 2.7, "vCPU_hours": 0.2, "longest_run": "Our DFT code, BLYP single point (20 atoms, 54 k-points, spin-polarised): 15 s on 4 vCPUs (Intel Xeon)"}, {"method": "PBE", "program": "VASP 6.6.1", "values": {"formation energy": -0.567}, "volume_above_measured_percent": -0.4}, {"method": "PBE", "program": "our DFT code", "values": {"formation energy": -0.565}, "volume_above_measured_percent": -0.3, "vCPU_hours": 0.2, "longest_run": "Our DFT code, PBE single point with band energies (20 atoms, 192 k-points, bands at 323 k-points): 16 s on 16 vCPUs (AMD EPYC)"}, {"method": "PBEsol", "program": "our DFT code", "values": {"formation energy": -0.589}, "volume_above_measured_percent": -2.3, "vCPU_hours": 0.19, "longest_run": "Our DFT code, PBEsol single point with band energies (20 atoms, 192 k-points, bands at 338 k-points): 16 s on 16 vCPUs (Intel Xeon)"}, {"method": "PBEsol", "program": "VASP 6.6.1", "values": {"formation energy": -0.591}, "volume_above_measured_percent": -2.3}, {"method": "revPBE", "program": "our DFT code", "values": {"formation energy": -0.559}, "volume_above_measured_percent": 1.0, "vCPU_hours": 0.25, "longest_run": "Our DFT code, revPBE single point with band energies (20 atoms, 192 k-points, bands at 323 k-points): 16 s on 16 vCPUs (AMD EPYC)"}, {"method": "RPBE", "program": "our DFT code", "values": {"formation energy": -0.556}, "volume_above_measured_percent": 1.5, "vCPU_hours": 0.17, "longest_run": "Our DFT code, RPBE single point with band energies (20 atoms, 192 k-points, bands at 6 k-points): 13 s on 4 vCPUs (AMD EPYC)"}], "GGAs with dispersion forces": [{"method": "BEEF-vdW", "program": "VASP 6.6.1", "values": {"formation energy": -0.569}, "volume_above_measured_percent": -0.1}, {"method": "optB86b-vdW", "program": "VASP 6.6.1", "values": {"formation energy": -0.602}, "volume_above_measured_percent": -0.8}, {"method": "optB88-vdW", "program": "VASP 6.6.1", "values": {"formation energy": -0.589}, "volume_above_measured_percent": 0.0}, {"method": "PBE+D3", "program": "our DFT code", "values": {"formation energy": -0.602}, "volume_above_measured_percent": -2.7, "vCPU_hours": 0.2, "longest_run": "Our DFT code, PBE+D3 single point with band energies (20 atoms, 192 k-points, bands at 23 k-points): 19 s on 4 vCPUs (AMD EPYC)"}, {"method": "rev-vdW-DF2", "program": "VASP 6.6.1", "values": {"formation energy": -0.594}, "volume_above_measured_percent": -1.0}, {"method": "revPBE+D3", "program": "our DFT code", "values": {"formation energy": -0.622}, "volume_above_measured_percent": -3.4, "vCPU_hours": 0.17, "longest_run": "Our DFT code, revPBE+D3 single point (20 atoms, 54 k-points, spin-polarised): 15 s on 4 vCPUs (Intel Xeon)"}, {"method": "rVV10", "program": "VASP 6.6.1", "values": {"formation energy": -0.533}, "volume_above_measured_percent": 0.9}, {"method": "vdW-DF-cx", "program": "VASP 6.6.1", "values": {"formation energy": -0.613}, "volume_above_measured_percent": -1.1}, {"method": "vdW-DF2", "program": "VASP 6.6.1", "values": {"formation energy": -0.501}, "volume_above_measured_percent": 3.7}, {"method": "vdW-DF3-opt2", "program": "VASP 6.6.1", "values": {"formation energy": -0.595}, "volume_above_measured_percent": -1.4}, {"method": "BEEF-vdW, with its ensemble's spread", "program": "VASP 6.6.1", "relaxed_again_from": "r²SCAN", "uncertainty_of_the_calculation": {"formation energy": 0.07}, "values": {"formation energy": -0.569}}], "meta-GGAs": [{"method": "LAK", "program": "VASP 6.6.1", "values": {"formation energy": -0.564}, "volume_above_measured_percent": 1.5, "notes_on_the_results": {"notes": ["Its formation energy is from double hcp La (space group P6_3/mmc, antiferromagnetic in LAK, unlike the real metal) and α-rhombohedral B (space group R-3m)."]}}, {"method": "MS2", "program": "VASP 6.6.1", "values": {"formation energy": -0.581}, "volume_above_measured_percent": -2.0}, {"method": "revTPSS", "program": "VASP 6.6.1", "notes": ["In our tests this functional took one or more elements, which it isn't run on, to energies that seem too low by over 0.1 eV per atom. A compound could do the same."], "values": {"formation energy": -0.614}, "volume_above_measured_percent": -1.7}, {"method": "r²SCAN", "program": "our DFT code", "values": {"formation energy": -0.623, "cohesive energy": 6.36}, "volume_above_measured_percent": 0.1, "vCPU_hours": 0.25, "longest_run": "Our DFT code, r²SCAN single point with band energies (20 atoms, 192 k-points, bands at 323 k-points): 23 s on 16 vCPUs (Intel Xeon)"}, {"method": "r²SCAN", "program": "VASP 6.6.1", "values": {"formation energy": -0.628, "cohesive energy": 6.35}, "volume_above_measured_percent": 0.1}, {"method": "r²SCAN", "program": "ABINIT 10.8.3", "values": {"formation energy": -0.615}, "volume_above_measured_percent": 0.4}, {"method": "r²SCAN+D3", "program": "our DFT code", "values": {"formation energy": -0.639}, "volume_above_measured_percent": -1.0, "vCPU_hours": 0.23, "longest_run": "Our DFT code, r²SCAN+D3 single point (20 atoms, 54 k-points, spin-polarised): 19 s on 4 vCPUs (Intel Xeon)"}, {"method": "r²SCAN+D4", "program": "our DFT code", "values": {"formation energy": -0.644}, "volume_above_measured_percent": -0.9, "vCPU_hours": 0.46, "longest_run": "Our DFT code, r²SCAN+D4 single point with band energies (20 atoms, 192 k-points, bands at 323 k-points): 59 s on 16 vCPUs (Intel Xeon)"}, {"method": "r²SCAN+rVV10", "program": "our DFT code", "values": {"formation energy": -0.637, "cohesive energy": 6.52}, "volume_above_measured_percent": -0.4, "vCPU_hours": 0.36, "longest_run": "Our DFT code, r²SCAN+rVV10 single point with band energies (20 atoms, 192 k-points, bands at 15 k-points): 24 s on 16 vCPUs (Intel Xeon)"}, {"method": "SCAN", "program": "VASP 6.6.1", "values": {"formation energy": -0.597}, "volume_above_measured_percent": -0.8}], "hybrid functionals": [{"method": "B3LYP", "program": "our DFT code", "values": {"formation energy": -0.568}, "volume_above_measured_percent": 1.2, "vCPU_hours": 0.72, "longest_run": "Our DFT code, B3LYP relaxation (20 atoms, 54 k-points, 5 steps): 2.2 min on 16 vCPUs (AMD EPYC)"}, {"method": "HSE06", "program": "our DFT code", "values": {"formation energy": -0.612}, "volume_above_measured_percent": -1.1, "vCPU_hours": 0.88, "longest_run": "Our DFT code, HSE06 relaxation (20 atoms, 54 k-points, 6 steps): 2.9 min on 16 vCPUs (AMD EPYC)"}, {"method": "HSE06", "program": "VASP 6.6.1", "values": {"formation energy": -0.615}, "volume_above_measured_percent": -1.3}, {"method": "HSE06+D3", "program": "our DFT code", "values": {"formation energy": -0.677}, "volume_above_measured_percent": -4.1, "vCPU_hours": 1.1, "longest_run": "Our DFT code, HSE06+D3 relaxation (20 atoms, 54 k-points, 8 steps): 3.6 min on 16 vCPUs (AMD EPYC)"}, {"method": "HSEsol", "program": "our DFT code", "values": {"formation energy": -0.627}, "volume_above_measured_percent": -2.4, "vCPU_hours": 0.83, "longest_run": "Our DFT code, HSEsol relaxation (20 atoms, 54 k-points, 7 steps): 2.7 min on 16 vCPUs (AMD EPYC)"}, {"method": "PBE0", "program": "our DFT code", "values": {"formation energy": -0.617}, "volume_above_measured_percent": -1.1, "vCPU_hours": 0.95, "longest_run": "Our DFT code, PBE0 relaxation (20 atoms, 54 k-points, 6 steps): 3.1 min on 16 vCPUs (AMD EPYC)"}, {"method": "r²SCAN0", "program": "our DFT code", "values": {"formation energy": -0.652}, "volume_above_measured_percent": -0.6, "vCPU_hours": 1.2, "longest_run": "Our DFT code, r²SCAN0 relaxation (20 atoms, 54 k-points, 6 steps): 4.0 min on 16 vCPUs (Intel Xeon)"}, {"method": "r²SCANh", "program": "our DFT code", "values": {"formation energy": -0.635}, "volume_above_measured_percent": -0.2, "vCPU_hours": 1.0, "longest_run": "Our DFT code, r²SCANh relaxation (20 atoms, 54 k-points, 5 steps): 3.5 min on 16 vCPUs (AMD EPYC)"}], "the RPA": [{"method": "RPA", "program": "VASP 6.6.1", "structure_from": "r²SCAN", "uncertainty_of_the_calculation": {"formation energy": 0.03}, "notes": ["The RPA's orbitals, r²SCAN's and not PBEsol's, were chosen here partly because they matched measured energies and volumes slightly better, in tests that may have included this crystal."], "values": {"formation energy": -0.58}}]}, "without_a_value": [{"methods": ["r²SCAN-L in VASP"], "why": "Our set-up doesn't run it."}, {"methods": ["OFR2 in VASP"], "why": "Our set-up doesn't run it."}, {"methods": ["AFQMC on cohesion, on r²SCAN in our DFT code"], "why": "Our set-up doesn't run it: AFQMC isn't set up for La, for want of an atomic dataset with which its Hartree–Fock and RPA parts are known to be sound."}, {"methods": ["diffusion Monte Carlo on cohesion, on r²SCAN in our DFT code"], "why": "Our set-up doesn't run it: As it's set up here, diffusion Monte Carlo takes only an insulator without moments, and this crystal isn't one."}]}